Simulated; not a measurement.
{"formula": "Ca3Ge2P4", "space_group": "P2_1/c", "property": "point defect", "of": {"defect": "C on P's site", "site": ["P", "4e", 0.0367, 0.6852, 0.224]}, "method": {"name": "r²SCAN supercell at one k-point, searched from several starting structures in PBEsol, corrected for its size, and set against HSE06's band edges", "program": "VASP 6.6.1, with our DFT code for the band edges and the permittivity, and pydefect 0.10.1 for the correction", "known_error": "Twenty-four acceptors' levels were 0.26 eV from measured ones on average, and mostly too deep, and localised holes were up to 0.8 eV too deep; formation energies were 0.5 eV off for Schottky and Frenkel pairs, nearly all in halides, and a like calculation of neutral oxygen vacancies was 0.8 eV off."}, "notes": ["Only the nearest neighbours are listed, so longer bonds may be left out."], "caution": "Some of these results are doubtful; see the notes after them.", "structure": {"cell": {"a": 7.127, "b": 17.474, "c": 7.056, "beta": 111.73}, "sites": [["Ca", "4e", 0.2157, 0.1831, 0.0117], ["Ca", "4e", 0.2571, 0.0607, 0.5115], ["Ca", "4e", 0.2622, 0.5596, 0.5043], ["Ge", "4e", 0.2092, 0.6259, 0.0303], ["Ge", "4e", 0.3187, 0.742, 0.9158], ["P", "4e", 0.0049, 0.5592, 0.7502], ["P", "4e", 0.0367, 0.6852, 0.224], ["P", "4e", 0.4905, 0.1974, 0.7731], ["P", "4e", 0.4998, 0.5661, 0.2448]], "relaxed_in": "r²SCAN", "starting_structure": "a measured one from the Crystallography Open Database"}, "values": {"host_band_gap_eV": 1.38, "stable_charges": [0, -1], "further_charges_may_be_stable": true, "transition_levels": [{"charges": "0/-1", "above_valence_band_eV": 0.15, "below_conduction_band_eV": 1.22}], "formation_energy_with_fermi_level_at_valence_band_top_eV": {"+1": 2.89, "0": 2.77, "-1": 2.92}, "formation_energy_with_fermi_level_in_mid_gap_eV": 2.24, "growth_for_these_energies": {"favours_the_defect": "most", "chemical_potentials_from_elements_at_0_K_eV": {"C": 0.0, "P": -0.76}, "in_equilibrium_with": ["elemental C", "elemental Ge", "solid Ca₄GeP₄ (structure by analogy)"]}, "unpaired_electrons": {"0": 1, "-1": 0}}, "ground_state": {"method": "r²SCAN", "program": "our DFT code", "energy_above_hull_meV_per_atom": 0, "magnetic_order": "none"}, "notes_on_the_results": {"notes": ["Charges from +1 to −1 were calculated, in a supercell of 108 atoms whose images lie 11.7 Å apart. There, at one mean-value k-point, away from Γ, VASP relaxed twelve defect structures with PBEsol, and then, with r²SCAN, the best at each charge that the defect held. A relaxation stops, often at its first step in the second functional, once it is predicted to gain under 4 meV more in the first or 8 meV in the second, and that gain is counted. One that runs out of steps may have up to 50 meV left. The size correction (after Kumagai and Oba) uses a static permittivity of 15.0 to 16.5 by axis. Of three sites it is on the one that is lowest at a charge of −1, by 0.06 and 0.62 eV in PBEsol. Its other charges were started only there, and on another site its levels may differ. Of the four sites that P has, only three were calculated.", "Aligned by the mean electrostatic potential, HSE06's valence-band top lies 0.22 eV below r²SCAN's, and its conduction-band bottom 0.15 eV above r²SCAN's, whose gap is 1.00 eV with the supercell's settings. Unless it is said below, a deep level stays put while those edges move, so its depth changes by that edge's shift.", "At the level (0/−1) the hole is localised on a single C (one with 4 Ca and 2 Ge neighbours). Its energy is taken from the orbital that it empties, in the distorted cell with that orbital filled, since r²SCAN would spread it out, and moves with the valence-band top from r²SCAN to HSE06. In our tests holes that spread this far over their neighbours came out 0.2 to 0.3 eV too deep in a cell of the usual size. So this acceptor may really be shallow. It isn't known whether the defect can turn positive, since no starting structure put a second hole into the first one's distortion.", "At a charge of −1, it has 2 Ge at 1.98 to 2.01 Å, where P had 2 Ge at 2.34 to 2.39 Å. At a charge of 0 the defect has the localised hole. 27% of its orbital is on one C, with 8% on one Ge nearby. The C's 2 bonds to Ge, of 1.98 to 2.01 Å, change by between −0.01 and +0.02 Å, and its 4 bonds to Ca, of 2.74 to 2.90 Å, lengthen by between 0.05 and 0.18 Å.", "At a charge of +1 it or the atoms near it can rearrange, but the best such structure that was found misses being stable by 0.12 eV where it comes nearest: it has 2 Ge at 1.95 to 2.00 Å and 1 P at 1.99 Å, where P had 2 Ge at 2.34 to 2.39 Å, and lies 1.4 Å off the site.", "The following capture's numbers are only for information, and aren't settled, since the carrier is loosely trapped, and in GaN such a one's emission came out 0.8 eV too low. At a charge of 0 the defect can capture an electron from the conduction-band bottom, which frees 1.22 eV. The atoms then move, by 1.7 amu^½ Å in mass-weighted distance, and give 0.18 eV to phonons, so the emission peaks at 1.05 eV. Of that relaxation, 0.06 eV is the correction for the cell's size, mostly for the ions' polarisation beyond it. The motion and its forces are only those within the cell. By the forces that set off that motion, the phonons' mean energy is 31 meV, and so the Huang–Rhys factor is 5.8. That makes the band 0.17 eV wide at half its height in the cold, and 0.24 eV at 300 K. The two states' parabolas cross 1.5 eV up, which is the classical barrier to capture without light. Any error in HSE06's gap passes into these energies.", "The remaining notes are on the crystal's structure and ground state.", "At its size, the gap in r²SCAN is typically 20 to 40% too narrow, by our tests, and can be under half the real one."]}, "run_times": {"this_property": ["Our DFT code, r²SCAN single point (36 atoms, 12 k-points): 24 s on 4 vCPUs (AMD EPYC).", "Our DFT code, HSE06 single point (36 atoms, 12 k-points): 3.9 min on 32 vCPUs (AMD EPYC).", "Our DFT code, r²SCAN single point with band energies (36 atoms, 24 k-points, bands at 4 k-points): 21 s on 16 vCPUs (AMD EPYC).", "Our DFT code, r²SCAN DFPT Γ-point phonons, permittivity and Born charges with their ground state (36 atoms, 30 k-points, further k-points of its own for the field's response): 10 min on 16 vCPUs (AMD EPYC).", "pydefect, finite-size charge corrections, 26 runs: 2 to 6 s each on 4 vCPUs (AMD EPYC), summing to 81 s.", "Its runs, timed or not, include those on the perfect crystal, and any on an element, but not those behind its hull of competing phases."]}}